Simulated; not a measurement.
{"formula": "LiHgI3", "space_group": "Cmc2_1", "property": "band gap", "method": {"name": "HSE06, without phonons or spin–orbit coupling, but for the values that name the coupling", "program": "dft", "known_error": "In our tests on 150 semiconductors to which it gave 1 to 4 eV, HSE06 missed the measured gap by 0.3 eV on average, and was up to about 1 eV too narrow in ionic ones."}, "notes": ["The change that spin–orbit coupling makes to the gap is from HSE06 made self-consistent with it.", "In our tests on 16 gaps under 4 eV, HSE06 with the coupling was 0.2 eV narrower than measured on average, and it can be 1 eV narrower in an ionic crystal."], "structure": {"cell": {"a": 4.386, "b": 21.93, "c": 7.218}, "sites": [["Li", "4a", 0, 0.1688, 0], ["Hg", "4a", 0, 0.3756, 0.0552], ["I", "4a", 0, 0.0602, 0.731], ["I", "4a", 0, 0.2685, 0.2682], ["I", "4a", 0, 0.3967, 0.684]], "relaxed_in": "r²SCAN+rVV10", "starting_structure": "a calculated one from the Alexandria database"}, "values": {"band_gap_eV": 2.71, "gap_type": "direct", "valence_top_at": "Γ", "conduction_bottom_at": "Γ", "least_direct_gap_eV": 2.71, "band_gap_with_spin_orbit_eV": 2.37, "least_direct_gap_with_spin_orbit_eV": 2.37}, "ground_state": {"method": "r²SCAN+rVV10", "program": "dft", "energy_above_hull_meV_per_atom": 4, "band_gap_eV": 2.12, "band_gap_with_spin_orbit_eV": 1.82, "magnetic_order": "none"}, "run_times": {"this_property": ["HSE06 single point with band energies (10 atoms, 36 k-points, bands at 3 k-points): 24 s on 16 vCPUs (AMD EPYC).", "HSE06 single point (10 atoms, 36 k-points): 17 s on 16 vCPUs (AMD EPYC).", "HSE06+SOC single point (10 atoms, 36 k-points): 3.6 min on 16 vCPUs (AMD EPYC).", "Together these used 68 vCPU-minutes."]}}